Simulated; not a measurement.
{"material": "amorphous Ge₃₂Sn₁₁Se₂₉Te₂₈", "nominal_atomic_percent": {"Ge": 32.0, "Se": 29.0, "Sn": 11.0, "Te": 28.0}, "how_its_cells_were_made": "A learned potential (a NEP) cooled 6 melts of about 100 atoms (starting temperature 1200 K) at 0.7 to 2.1 K/ps, under 0.3 GPa, and another, PET-MAD, annealed them. VASP, in r²SCAN+rVV10 without spin, then relaxed each glass's atoms and volume at 0 K. The melts were cooled under a load, which was chosen to bring six trial glasses near their measured densities. So fast a quench leaves more disorder than a real glass has, and the composition may really crystallise or unmix.", "cell": "Number 6 of 6. One cell's values scatter about the glass's.", "atoms_in_the_cell": {"Ge": 32, "Se": 29, "Sn": 11, "Te": 28}, "structure": {"method": "A learned potential's quench, last relaxed in r²SCAN+rVV10 by our DFT code.", "cubic_cell_side_angstrom": 14.428, "positions_angstrom": {"Ge": [[1.62, 4.46, 6.19], [6.18, 8.28, 4.09], [7.46, 14.04, 2.66], [6.86, 5.16, 4.19], [5.11, 2.19, 4.31], [13.85, 12.03, 1.3], [4.69, 13.8, 12.56], [8.32, 11.64, 11.91], [0.98, 11.16, 7.86], [10.48, 5.45, 6.97], [1.06, 1.18, 12.17], [11.99, 5.72, 14.08], [12.7, 9.21, 0.15], [2.72, 3.16, 4.24], [8.12, 2.53, 6.98], [5.61, 10.82, 6.45], [10.11, 0.58, 6.72], [1.17, 4.33, 9.84], [1.68, 12.07, 14.29], [10.9, 0.52, 2.93], [8.78, 9.0, 6.47], [5.25, 6.08, 11.62], [8.74, 4.5, 12.41], [8.41, 8.35, 11.3], [4.57, 2.69, 11.67], [3.3, 10.7, 8.86], [5.57, 12.94, 0.34], [9.83, 12.02, 4.87], [12.96, 4.99, 7.41], [1.02, 7.5, 8.15], [4.87, 5.72, 1.53], [0.7, 9.66, 11.3]], "Se": [[9.37, 9.77, 4.29], [13.65, 6.13, 9.45], [8.85, 4.48, 8.4], [6.82, 5.55, 13.4], [2.36, 8.34, 10.18], [12.18, 11.39, 13.94], [14.21, 5.95, 5.57], [2.74, 5.58, 8.04], [2.19, 12.6, 3.74], [14.04, 9.6, 2.07], [5.72, 10.65, 4.08], [7.77, 12.27, 1.09], [12.62, 0.75, 1.27], [10.86, 12.55, 2.8], [7.66, 10.72, 7.71], [5.19, 0.06, 2.15], [0.82, 1.72, 3.98], [11.76, 1.35, 4.96], [6.21, 1.29, 12.62], [3.86, 9.23, 6.91], [5.61, 4.19, 10.16], [3.5, 3.63, 13.53], [2.21, 11.45, 11.93], [8.85, 1.5, 2.21], [6.1, 3.54, 2.43], [2.54, 4.36, 2.17], [2.8, 7.41, 0.11], [7.31, 1.14, 8.87], [7.07, 7.44, 6.17]], "Sn": [[2.59, 9.97, 4.23], [2.83, 14.38, 5.6], [1.36, 6.91, 2.33], [2.53, 5.86, 12.37], [8.92, 2.07, 10.62], [11.48, 13.39, 10.2], [13.79, 12.83, 4.85], [11.81, 1.58, 13.21], [0.42, 2.57, 1.42], [4.72, 9.7, 12.53], [11.82, 7.22, 3.63]], "Te": [[14.11, 3.4, 12.45], [14.42, 9.99, 5.71], [4.65, 12.97, 7.46], [7.8, 13.65, 5.24], [7.28, 7.38, 1.99], [0.54, 13.71, 7.45], [10.1, 3.89, 0.17], [2.3, 0.33, 14.4], [6.29, 7.84, 9.9], [13.27, 5.18, 1.98], [5.73, 3.7, 6.43], [9.9, 10.28, 10.3], [7.79, 9.61, 13.58], [9.47, 14.06, 12.41], [4.18, 6.63, 4.12], [10.89, 7.98, 7.61], [10.18, 6.44, 11.35], [13.47, 10.43, 9.47], [13.83, 7.82, 12.67], [11.45, 1.69, 9.17], [2.8, 1.38, 10.2], [3.97, 10.89, 0.81], [5.93, 11.96, 10.92], [10.01, 5.0, 4.48], [11.36, 12.32, 6.92], [10.63, 7.78, 0.86], [0.03, 2.82, 7.63], [13.69, 13.73, 12.12]]}}, "density": {"method": "The volume that VASP's r²SCAN+rVV10 gave after the learned potential's quench.", "known_error": "It was about 4% under the measured density in 32 chalcogenide glasses and films.", "g_per_cm3": 5.25}, "thermal_conductivity": {"method": "Calculated by the harmonic theory of Allen and Feldman, in r²SCAN+rVV10 without spin, by our plane-wave PAW DFT code. That relaxed the cell's atoms again at its volume, to 0.003 eV/Å, and found its force constants by perturbation theory, at 300 eV and Γ. They were interpolated to 4×4×4 wavevectors. The long-ranged forces of the Born charges are left out in this cell, where the filled and empty levels at that k-point, which may be a defect's, lie within 0.5 eV, and the levels there are smeared by 0.05 eV. A mode's diffusivity sums its couplings to the others by the heat flux, and we gave that sum's delta function a Gaussian's standard deviation of 0.34 meV, which is four spacings of the lower half of the modes. The modes have Bose–Einstein statistics, and the structure is frozen at every temperature. Anharmonicity, the long free paths of sound waves, any electrons' heat and a film's interfaces are left out.", "known_error": "It usually reads low, and it failed its check on changes. For about 35 chalcogenide glasses and films at room temperature, it gave a median of about 0.75 of the measured value, and 0.6 to 1.15 for eight in ten. Most bulk selenides read about 0.7, as did Ge₂Sb₂Te₅, the best-measured film, while one laboratory's films and two Te-rich glasses mostly read high. It followed the changes among bulk Ge–Ga–Se glasses, but among like tellurides it did worse than assuming none. Other temperatures are unchecked, and many such glasses soften or crystallise below 600 K.", "at_300_k_w_per_m_k": 0.157, "along_x_y_and_z_at_300_k_w_per_m_k": [0.176, 0.154, 0.141], "by_temperature_w_per_m_k": {"100 K": 0.146, "150 K": 0.152, "200 K": 0.155, "250 K": 0.156, "300 K": 0.157, "400 K": 0.158, "500 K": 0.158, "600 K": 0.158}}, "notes_on_the_results": {"remarks": ["1 of the 6 melts showed Bragg peaks at first, and ended amorphous only when cooled again, faster."]}, "run_times": ["r²SCAN+rVV10 relaxation, perturbation theory and Allen–Feldman sums in our DFT code (100 atoms): 962 s on 16 vCPUs (AMD EPYC)."]}